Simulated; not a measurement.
{"formula": "KSrFeCmO6", "space_group": "F-43m", "property": "electric field gradients and quadrupole couplings", "method": {"name": "r²SCAN+U (U = 2.5 eV on Fe)", "program": "dft", "known_error": "In our tests on 74 crystals, none a known magnet or with a U, 83 quadrupole couplings lay typically 10% from the measured ones, but small ones can be far off, and in four salts with nearly degenerate d orbitals Fe's Mössbauer splittings were mostly 1.6 to 3 times too large."}, "notes": ["The gradients are for atoms at rest. Vzz is the tensor's principal value of largest size. A coupling is the size of eQVzz/h, for the isotope's tabulated quadrupole moment Q (Stone, IAEA, INDC(NDS)-0833, 2021).", "Spin–orbit coupling is left out, which can move the gradients at and beside Cm. In our tests it moved some heavy elements' by next to nothing, and Bi's in Bi₂Se₃ by over half.", "The gradients are those of the magnetic state, whose order, uneven filling of the orbitals or slight distortion can give a site a gradient or an asymmetry that the structure's symmetry forbids. Where it makes a site's atoms differ, the largest is given. An NQR line leaves out the hyperfine field of that order, which would split it.", "The remaining notes are on the crystal's structure and ground state.", "Nearly all the compounds of Cm from which the hull is built are copies of like elements' compounds, so a missing competing phase is likelier than usual.", "The ground state's two gaps alone don't show whether spin–orbit coupling has inverted the bands.", "r²SCAN+U can choose the wrong magnetic order, or give one to a crystal that really has none."], "caution": "The crystal's structure or ground state is in some doubt; see the notes after the results.", "values": {"sites": {"K": {"Vzz_1e21_V_per_m2": 0.0}, "Sr": {"Vzz_1e21_V_per_m2": 0.0}, "Fe": {"Vzz_1e21_V_per_m2": 0.0}, "Cm": {"Vzz_1e21_V_per_m2": 0.0}, "O": {"Vzz_1e21_V_per_m2": 11.0, "asymmetry": 0.28, "Vzz_axis": "along ⟨100⟩ (along its bonds to Cm and Fe)", "isotope": "17O", "quadrupole_coupling_size_MHz": 6.79, "highest_NQR_line_MHz": 2.01}}}, "structure": {"cell": {"a": 8.088}, "sites": [["K", "4a", 0, 0, 0], ["Sr", "4b", 0.5, 0.5, 0.5], ["Fe", "4c", 0.25, 0.25, 0.25], ["Cm", "4d", 0.75, 0.75, 0.75], ["O", "24g", 0.0085, 0.25, 0.25]], "relaxed_in": "r²SCAN+U (U = 2.5 eV on Fe)", "starting_structure": "a guess, made by putting other elements into another crystal's structure, with its cell estimated from like compounds, by learned potentials and a fit to DFT's volumes"}, "ground_state": {"method": "r²SCAN+U", "program": "dft", "energy_above_hull_meV_per_atom": 78, "magnetic_order": "ferromagnetic"}, "notes_on_the_results": {"notes": ["By Löwdin's projections, O's p orbital along the axis of Vzz holds 1.44 electrons, and the two across it 1.73 each on average. These counts move charge from anions to cations, so they compare only between sites with like neighbours, and to about 0.03 electron. In our tests such counts followed large changes of a gradient, but not always those of about 10%.", "The remaining notes are on the crystal's structure and ground state.", "The Fe ions lie on a symmetry axis and, by a rough count from the net moment, may have their d level partly filled, and no run started from a Jahn–Teller distortion that alternates from ion to ion. So r²SCAN+U could have missed a gap that needs such a distortion, or an order of the orbitals or charges.", "The electrons with a U may settle in several states, and this is the lowest that a search found in this cell.", "The crystal comes out as a metal with its U, which suits insulators: a U favours moments, and an order of charges or orbitals that would open a gap can be missed."]}, "run_times": {"this_property": ["r²SCAN+U single point with electric field gradients (10 atoms, 14×14×14 k-mesh, spin-polarised): 49 s on 16 vCPUs (Intel Xeon).", "r²SCAN+U single point with electric field gradients (10 atoms, 11×11×11 k-mesh, spin-polarised): 1.7 min on 4 vCPUs (Intel Xeon).", "r²SCAN+U single point (10 atoms, 9×9×9 k-mesh, spin-polarised): 70 s on 4 vCPUs (Intel Xeon).", "Together these used 25 vCPU-minutes."]}}